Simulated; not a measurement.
{"formula": "Sc3SbO7", "space_group": "C222_1", "property": "surface energy and band edges", "of": {"face": "(0 1 1)", "termination": "3 O, with O at 0.25 Å beneath it as cut"}, "method": {"name": "r²SCAN on a slab, with HSE06 for the band edges that are marked so", "program": "dft", "known_error": "In our tests on ten faces, ionisation energies were on average 0.4 eV off in HSE06 and 0.8 in r²SCAN, and up to 1.1 and 1.7 too low (MgO), and seven faces' affinities 0.3 and 0.4 eV off on average, and up to 0.9 and 1.2; the surface energy is untested."}, "notes": ["The band edges are the crystal's own, and leave out the face's states in the gap.", "The cut breaks 13.7 Sc–O (2.08 to 2.33 Å) and 2.3 Sb–O (1.95 Å) bonds per nm², for the two new faces together.", "The slab is bare and stoichiometric. A learned potential (PET-OMat) chose its cut and starting positions, from which r²SCAN relaxed it, with its middle held. A reconstruction may have been missed.", "The values leave out spin–orbit coupling.", "The remaining notes are on the crystal's structure and ground state.", "The gap in r²SCAN is typically 20 to 30% too narrow, by our tests."], "caution": "Some of these results are doubtful; see the notes after them.", "structure": {"cell": {"a": 7.142, "b": 9.998, "c": 7.087}, "sites": [["Sc", "4a", 0.0268, 0, 0], ["Sc", "8c", 0.2326, 0.2635, 0.7546], ["Sb", "4a", 0.5009, 0, 0], ["O", "4b", 0, 0.1282, 0.25], ["O", "4b", 0, 0.5812, 0.25], ["O", "4b", 0, 0.857, 0.25], ["O", "8c", 0.1942, 0.3681, 0.0399], ["O", "8c", 0.2096, 0.3755, 0.4679]], "relaxed_in": "r²SCAN", "starting_structure": "a calculated one from the Alexandria database", "slab": {"atoms": 132, "thickness_A": 17.3, "surface_cell": {"a": 7.14, "b": 12.25, "gamma": 90.0}}}, "values": {"surface_energy_J_per_m2": 0.89, "ionisation_energy_eV": 7.16, "electron_affinity_eV": 3.09, "ionisation_energy_hse06_eV": 7.88, "electron_affinity_hse06_eV": 2.67, "gap_at_face_eV": 3.49, "filled_surface_states_above_valence_top_eV": 0.11, "empty_surface_states_below_conduction_bottom_eV": 0.47, "tensile_surface_stress_averaged_over_directions_N_per_m": 4.6, "outer_atoms_move_out_from_slab_middle_A": {"O": {"least": -0.09, "greatest": 0.09}}}, "ground_state": {"method": "r²SCAN", "program": "dft", "energy_above_hull_meV_per_atom": 58, "magnetic_order": "none"}, "notes_on_the_results": {"notes": ["Relaxing moves O atoms by up to 1.6 Å, so the values are of a face that has rearranged, and may no longer end as it was cut.", "The surface energy isn't converged with thickness: a thinner slab gives 0.98 J/m².", "Relaxed in a learned potential, the crystal itself gains a little by distorting, which may have lowered this surface energy by up to 0.06 J/m².", "The gap at the face isn't converged with thickness: a thinner slab's is at most 2.73 eV.", "The surface stress isn't converged with thickness: a thinner slab gives 3.4 N/m."]}, "run_times": {"this_property": ["The learned potential PET-OMat, first guess at the structure, which DFT may not use (22 atoms): 8 s on 4 vCPUs (Intel Xeon).", "The learned potential PET-OMat, screening and relaxations of candidate slabs, 4 runs: from 3.0 min (at most 200 atoms, 1 face) to 14 min (at most 128 atoms, 13 faces) on 16 vCPUs, summing to 28 min.", "r²SCAN relaxation in a fixed cell, 6 runs (cell with vacuum): from 30 s (88 atoms, 6 k-points, 5 steps) to 5.6 min (132 atoms, 6 k-points, 11 steps) on 16 vCPUs, summing to 9.8 min.", "r²SCAN single point, 9 runs (cell with vacuum): from 11 s (44 atoms, 16 k-points) to 54 s (66 atoms, 16 k-points) on 16 vCPUs, summing to 5.0 min.", "r²SCAN single point, 5 runs: from 22 s (22 atoms, 4×4×4 k-mesh) to 31 s (44 atoms, 4 k-points, cell with vacuum) on 4 vCPUs (Intel Xeon), summing to 2.2 min.", "r²SCAN single point with band energies, 3 runs (cell with vacuum): from 56 s (66 atoms, 12 k-points, bands at 20 k-points) to 7.0 min (132 atoms, 6 k-points, bands at 14 k-points) on 16 vCPUs, summing to 9.5 min.", "r²SCAN single point with band energies, 2 runs (22 atoms, bands at 1 k-point): 14 s (3×3×3 k-mesh) and 14 s (32 k-points) on 4 vCPUs (Intel Xeon).", "HSE06 single point with band energies (22 atoms, 3×3×3 k-mesh, bands at 3 k-points): 43 s on 16 vCPUs (Intel Xeon).", "HSE06 single point, 3 runs (cell with vacuum): from 61 s (44 atoms, 4 k-points) to 3.5 min (88 atoms, 2 k-points) on 16 vCPUs (Intel Xeon), summing to 5.5 min.", "Together these used 16 vCPU-hours.", "These runs were for 3 cuts of its faces together."]}}